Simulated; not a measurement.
{"material": "amorphous Si₆₃Ca₁₄Zn₁₂B₁₁ oxide", "nominal_atomic_percent": {"B": 4.1, "Ca": 5.21, "O": 62.76, "Si": 23.46, "Zn": 4.47}, "how_its_cells_were_made": "The learned potential PET-MAD-S 1.6 cooled 6 melts of about 99 atoms (starting temperature 4000 to 4500 K) at 110 to 120 K/ps, with its pressure corrected to DFT's, to 45% of their starting temperature, and then to 300 K in a few ps. VASP, in r²SCAN+rVV10 without spin, then relaxed each glass's atoms and volume at 0 K. Springs kept the hot anions from pairing. So fast a quench leaves more disorder than a real glass has, and the composition may really crystallise or unmix.", "caution": "Some of these results are doubtful; see the notes after them.", "cell": "Number 6 of 6. One cell's values scatter about the glass's.", "atoms_in_the_cell": {"B": 4, "Ca": 5, "O": 62, "Si": 23, "Zn": 5}, "structure": {"method": "A learned potential's quench, last relaxed in r²SCAN+rVV10 by our DFT code.", "cubic_cell_side_angstrom": 11.116, "positions_angstrom": {"B": [[1.73, 10.87, 0.63], [8.16, 10.9, 8.79], [4.89, 7.43, 5.86], [3.12, 0.34, 8.7]], "Ca": [[5.35, 10.12, 7.22], [2.24, 7.67, 7.76], [9.82, 5.04, 1.01], [6.32, 4.58, 0.37], [8.37, 0.32, 0.8]], "O": [[6.43, 5.48, 8.66], [10.27, 8.55, 3.66], [9.47, 11.1, 3.41], [1.5, 0.67, 1.62], [9.74, 7.26, 0.32], [6.47, 8.27, 3.04], [6.27, 3.52, 6.86], [5.21, 2.98, 1.78], [3.06, 8.78, 2.88], [4.34, 4.24, 5.11], [5.13, 9.1, 1.04], [1.55, 8.94, 5.99], [1.86, 5.2, 4.74], [2.69, 10.13, 8.71], [10.35, 6.92, 5.67], [10.94, 4.62, 6.51], [0.31, 1.61, 4.28], [2.11, 1.27, 8.85], [9.08, 2.66, 4.02], [6.75, 3.75, 4.27], [7.27, 1.66, 2.58], [2.85, 10.13, 0.61], [1.76, 2.93, 6.09], [1.47, 3.35, 2.07], [0.83, 10.78, 10.7], [3.27, 2.27, 10.92], [8.03, 4.12, 1.95], [7.43, 10.6, 7.81], [4.91, 0.53, 2.88], [10.32, 10.27, 5.72], [1.78, 3.83, 9.2], [8.84, 0.08, 9.8], [2.91, 6.21, 9.41], [5.3, 1.74, 5.23], [0.62, 2.37, 10.88], [1.29, 5.8, 0.4], [8.48, 5.12, 10.26], [4.43, 0.6, 8.6], [8.77, 5.79, 7.56], [7.79, 9.12, 0.7], [4.4, 8.04, 6.94], [6.23, 3.06, 9.62], [4.24, 4.08, 8.3], [1.46, 0.39, 6.28], [2.89, 1.37, 4.28], [6.24, 7.49, 5.53], [4.31, 10.43, 5.2], [10.31, 1.87, 1.88], [3.99, 6.83, 4.96], [2.31, 5.33, 7.15], [6.12, 0.8, 0.47], [8.37, 6.78, 4.02], [7.95, 7.54, 9.45], [3.97, 5.0, 0.21], [0.05, 6.66, 8.22], [3.34, 5.33, 2.78], [3.24, 7.54, 0.56], [1.29, 8.36, 9.8], [6.94, 6.94, 0.75], [0.2, 10.06, 8.09], [10.72, 5.96, 3.05], [8.04, 9.29, 4.81]], "Si": [[5.76, 1.49, 1.89], [8.25, 7.66, 11.04], [7.76, 3.14, 3.17], [5.85, 3.98, 8.36], [9.54, 9.79, 4.41], [7.97, 5.93, 8.97], [1.37, 4.48, 6.11], [3.54, 8.89, 1.39], [0.61, 10.15, 6.52], [0.76, 2.1, 1.36], [4.36, 0.7, 4.39], [1.98, 2.43, 9.97], [1.18, 9.87, 9.39], [10.29, 6.03, 7.05], [1.61, 1.58, 5.23], [3.48, 5.39, 4.36], [5.66, 3.32, 5.38], [6.47, 8.38, 1.45], [10.06, 1.52, 3.48], [10.01, 6.97, 4.08], [2.87, 4.82, 8.58], [7.28, 7.91, 4.38], [2.85, 6.12, 11.09]], "Zn": [[2.94, 9.11, 4.68], [3.41, 3.59, 1.47], [5.04, 1.62, 10.16], [1.37, 5.38, 2.48], [0.09, 6.96, 10.17]]}}, "density": {"method": "The volume that VASP's r²SCAN+rVV10 gave after the learned potential's quench.", "known_error": "It was 4% from the measured density (root mean square) in 45 oxide glasses and dense films.", "g_per_cm3": 2.67}, "thermal_conductivity": {"method": "Calculated by the harmonic theory of Allen and Feldman, in r²SCAN+rVV10 without spin, by our plane-wave PAW DFT code. That relaxed the cell's atoms again at its volume, to 0.003 eV/Å, and found its force constants by perturbation theory, at 500 eV and Γ. They were interpolated to 4×4×4 wavevectors, with the long-ranged forces of the Born charges. A mode's diffusivity sums its couplings to the others by the heat flux, and we gave that sum's delta function a Gaussian's standard deviation of 1.4 meV, which is four spacings of the lower half of the modes. The modes have Bose–Einstein statistics, and the structure is frozen at every temperature. Anharmonicity, the long free paths of sound waves, any electrons' heat and a film's interfaces are left out.", "known_error": "It usually reads low, and it failed its check on films. For about 55 bulk oxide glasses at room temperature, it gave a median 0.8 of the measured value, and 0.65 to 1.1 for eight in ten. About a quarter of those were measured as diffusivities, which we multiplied by our own heat capacities. For 19 oxide and nitride films the median was 0.8 too, but that range was 0.5 to 1.6, and it predicted the changes between one laboratory's films no better than assuming none. In–Zn and In–Ga–Zn oxides read 0.45 to 0.75, and no oxide of Hf or Zr could be checked. Other temperatures are nearly unchecked, and the cold values can be much lower still, as Si₃N₄'s was at 100 K.", "cautions": ["Some of these results are doubtful; see the notes after them."], "at_300_k_w_per_m_k": 0.755, "along_x_y_and_z_at_300_k_w_per_m_k": [0.807, 0.654, 0.804], "by_temperature_w_per_m_k": {"100 K": 0.41, "150 K": 0.547, "200 K": 0.64, "250 K": 0.706, "300 K": 0.755, "400 K": 0.822, "500 K": 0.864, "600 K": 0.892}, "notes_on_the_results": {"cautions": ["In this cell, some interpolated modes away from Γ are imaginary, and are left out."]}}, "dielectric_response": {"method": "Perturbation theory in r²SCAN+rVV10 by our DFT code, on a shifted 2×2×2 mesh, with the ions' part from the harmonic modes at Γ. One soft mode can dominate that part in a cell.", "known_error": "These weren't themselves checked against measurements. In 356 oxide cells both constants were a median 2% above those of a method in VASP, whose static constant erred by about 25% against measured oxides. That one was 1.6 to 1.8 times too high for five of nine films with much La or Zr, and only 0.4 to 0.6 of the four highest measured constants, those of Nb₂O₅, SrTa₂O₆, LaLuO₃ and a bismuth borate.", "electronic_dielectric_constant": 2.41, "static_dielectric_constant": 5.46, "mean_born_charges_e": {"B": 1.97, "Ca": 2.36, "O": -1.66, "Si": 3.17, "Zn": 2.03}}, "notes_on_the_results": {"caution": ["In this cell, as last relaxed in r²SCAN+rVV10 by our DFT code, boron has only two neighbours within 2 Å at 1 of 4 sites. The learned potential's fast quench often leaves such atoms, which a real glass needn't have. In r²SCAN+rVV10, cells with them typically have a harmonic mode at 1,800 to 2,100 cm⁻¹, which cells without them lack."]}, "run_times": ["r²SCAN+rVV10 relaxation, perturbation theory with a field and Allen–Feldman sums in our DFT code (99 atoms): 453 s on 16 vCPUs (AMD EPYC)."]}